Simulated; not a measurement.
{"formula": "Ni2RhCu", "space_group": "Pmmm", "property": "relaxed structure and formation energy", "method": {"name": "r²SCAN", "program": "dft", "known_error": "On magnetic metals in our tests, it missed measured formation enthalpies by 0.08 eV per atom and volumes by 2% on average. Its competing phases and elements may have used any of our builds. Put on one zero, their energies agreed within 0.13 meV per atom in nine of ten, but about one magnetic run in fifty ended in another state."}, "notes": ["A learned potential took the relaxation's first steps, and DFT finished it. No distortion of lower symmetry was looked for, except any that an order of spins or orbitals brings, so the crystal may be unstable against one.", "The hull is built from a list of measured and predicted phases of these elements, in the same method. Most of those were relaxed by a learned potential and then loosely by DFT, which in a few left the potential's cell as it was.", "In our tests the cohesive energies of 22 transition metals missed by 0.4 eV per atom on average, and a compound carries its elements' errors in proportion.", "The states at the Fermi level are averaged over about 0.1 eV.", "The formation energy is relative to ferromagnetic fcc Ni, fcc Rh and fcc Cu.", "Our list of phases has no other structure of this formula, so none was compared.", "The calculation leaves out spin–orbit coupling, which is strong on Rh, and can change or remove the moments, and with them the order and any gap.", "r²SCAN can give a metal moments that are too large, or that the real one lacks, and can choose the wrong order."], "values": {"formation_energy_eV_per_atom": 0.048, "energy_above_hull_meV_per_atom": 49, "cohesive_energy_eV_per_atom": 4.61, "band_gap_eV": 0.0, "states_at_fermi_level_per_eV_per_atom": 0.99, "unenhanced_sommerfeld_coefficient_mJ_per_K2_per_mol_of_atoms": 2.33, "density_g_per_cm3": 10.05, "volume_Å3_per_atom": 11.72, "magnetic_order": "ferromagnetic", "kind_of_order_is_decided_in_this_method": true, "net_moment_μB_per_formula_unit": 2.3, "dimensions_of_bonding": 3, "is_polar": false, "nearest_neighbours_Å": {"Ni–Ni": 2.49, "Ni–Cu": 2.53, "Rh–Cu": 2.54}, "neighbours": {"Ni": "4 Ni (1 at 2.49, 2 at 2.58 and 1 at 2.59 Å), 4 Cu at 2.53 Å and 4 Rh at 2.56 Å [cuboctahedron]", "Rh": "2 Cu at 2.54 Å, 8 Ni at 2.56 Å and 2 Rh at 2.58 Å [cuboctahedron]", "Cu": "8 Ni at 2.53 Å, 2 Rh at 2.54 Å and 2 Cu at 2.58 Å [cuboctahedron]"}, "lowest_mixture_of_other_formulas": [{"formula": "Ni4Rh", "space_group": "I4/m", "share_of_atoms": 0.625, "formation_energy_eV_per_atom": -0.002, "structure_is_from": "Alexandria"}, {"formula": "Cu", "share_of_atoms": 0.25}, {"formula": "Rh", "share_of_atoms": 0.125}], "energy_above_that_mixture_meV_per_atom": 49}, "structure": {"cell": {"a": 2.584, "b": 3.567, "c": 5.084}, "sites": [["Ni", "2q", 0, 0, 0.255], ["Rh", "1f", 0.5, 0.5, 0], ["Cu", "1h", 0.5, 0.5, 0.5]], "relaxed_in": "r²SCAN", "before_relaxation": {"source": "a calculated one from the Alexandria database", "space_group": "Pmmm", "cell": {"a": 2.621, "b": 3.606, "c": 5.138}, "sites": [["Ni", "2q", 0, 0, 0.2537], ["Rh", "1f", 0.5, 0.5, 0], ["Cu", "1h", 0.5, 0.5, 0.5]]}}, "run_times": {"relaxation_and_ground_state": ["The learned potential PET-OMat, first guess at the structure, which DFT may not use (4 atoms): 4 s on 4 vCPUs (AMD EPYC).", "r²SCAN single point, 13 runs: from 10 s (4 atoms, 200 k-points, spin-polarised) to 91 s (8 atoms, 480 k-points, spin-polarised, light settings) on 4 vCPUs (Intel Xeon), summing to 6.7 min.", "r²SCAN single point, 3 runs (8 atoms, spin-polarised): from 7 s (968 k-points) to 32 s (480 k-points, light settings) on 16 vCPUs, summing to 57 s.", "r²SCAN relaxation, 4 runs (spin-polarised): from 5 s (4 atoms, 800 k-points, 6 steps) to 31 s (8 atoms, 968 k-points, 4 steps) on 16 vCPUs, summing to 68 s.", "r²SCAN single point, 4 runs (8 atoms, 480 k-points, spin-polarised, light settings): 94 s to 6.2 min each on 4 vCPUs (Intel Xeon), summing to 15 min.", "r²SCAN single point, 4 runs (8 atoms, spin-polarised, light settings): from 19 s (480 k-points) to 65 s (440 k-points) on 16 vCPUs (Intel Xeon), summing to 2.4 min.", "r²SCAN single point with band energies (4 atoms, 4,212 k-points, bands at 695 k-points, spin-polarised): 10 s on 16 vCPUs (AMD EPYC).", "Together these used 2.7 vCPU-hours."]}}